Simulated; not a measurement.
{"formula": "CsK2Sb", "space_group": "Fm-3m", "property": "Mössbauer parameters", "of": {"nucleus": "121Sb"}, "method": {"name": "r²SCAN+rVV10", "program": "dft", "known_error": "In our tests its isomer shifts missed 16 measured ones by 0.5 mm/s on average, and its quadrupole couplings missed 83 measured ones of various elements, three of them Sb's, by 10% in the median."}, "notes": ["The parameters are for atoms at rest. Velocities are for the γ ray of 37.13 keV.", "The isomer shift is against InSb, from the density at the nucleus by a straight line that is fitted to the measured shifts of 16 sites. In our tests that line put InSb itself at +0.47 mm/s, and not at zero. How well it ranks similar crystals hasn't been tested.", "The values leave out spin–orbit coupling.", "The remaining notes are on the crystal's structure and ground state.", "The gap in r²SCAN+rVV10 is typically 20 to 30% too narrow, by our tests.", "With spin–orbit coupling a gap in r²SCAN+rVV10 is usually too narrow, so it needn't be nearer the real one than the gap without."], "values": {"sites": {"Sb": {"isomer_shift_mm_per_s": 1.16, "quadrupole_coupling_mm_per_s": 0}}}, "structure": {"cell": {"a": 8.547}, "sites": [["Cs", "4a", 0, 0, 0], ["K", "8c", 0.25, 0.25, 0.25], ["Sb", "4b", 0.5, 0.5, 0.5]], "relaxed_in": "r²SCAN+rVV10", "starting_structure": "a calculated one from the Materials Project"}, "ground_state": {"method": "r²SCAN+rVV10", "program": "dft", "energy_above_hull_meV_per_atom": 0, "magnetic_order": "none"}, "notes_on_the_results": {"notes": ["By Löwdin's projections, Sb's valence shell holds 1.69 s and 4.47 p electrons. These counts move charge from anions to cations, so they compare only between sites with like neighbours, and to about 0.03 electron. In a few test crystals an s electron was worth about −19 mm/s of shift, and a p electron +1."]}, "run_times": {"this_property": ["r²SCAN+rVV10 single point with electric field gradients (4 atoms, 6×6×6 k-mesh): 6 s on 4 vCPUs (AMD EPYC).", "r²SCAN+rVV10 single point (4 atoms, 6×6×6 k-mesh): 6 s on 4 vCPUs (AMD EPYC).", "Together these used 48 vCPU-seconds."]}}